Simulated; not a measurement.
{"formula": "La2B8O15", "space_group": "P2/c", "property": "band gap", "method": {"name": "HSE06, without phonons or spin–orbit coupling, but for the values that name the coupling", "program": "dft"}, "notes": ["Coordinates of k are in the reciprocal axes of the conventional cell."], "values": {"band_gap_eV": 7.12, "gap_type": "direct", "valence_top_at": "zone-boundary point k = (0.5, 0, 0)", "conduction_bottom_at": "zone-boundary point k = (0.5, 0, 0)", "least_direct_gap_eV": 7.12, "band_gap_with_spin_orbit_eV": 7.06}, "structure": {"cell": {"a": 9.203, "b": 4.221, "c": 12.517, "beta": 116.62}, "sites": [["La", "4g", 0.1444, 0.2339, 0.4475], ["B", "4g", 0.1072, 0.2862, 0.7043], ["B", "4g", 0.2838, 0.2305, 0.2345], ["B", "4g", 0.4048, 0.2823, 0.8733], ["B", "4g", 0.4157, 0.2081, 0.087], ["O", "2e", 0, 0.8467, 0.25], ["O", "4g", 0.0295, 0.2412, 0.5792], ["O", "4g", 0.1418, 0.3788, 0.2355], ["O", "4g", 0.2755, 0.1185, 0.7644], ["O", "4g", 0.2889, 0.2734, 0.123], ["O", "4g", 0.3407, 0.3085, 0.9607], ["O", "4g", 0.4266, 0.3777, 0.3388], ["O", "4g", 0.4454, 0.1277, 0.5916]], "relaxed_in": "r²SCAN", "starting_structure": "a calculated one from the Materials Project"}, "ground_state": {"method": "r²SCAN", "program": "dft", "energy_above_hull_meV_per_atom": 10, "band_gap_eV": 5.19, "magnetic_order": "none"}, "notes_on_the_results": {"notes": ["The valence bands are as high at Γ, to within 0.01 eV.", "The gap with spin–orbit coupling is HSE06's, less the 0.06 eV that the coupling takes from the gap in r²SCAN on this structure."], "on_the_method": {"known_error": "In our tests on 19 crystals other than halides to which it gave over 6 eV, HSE06 missed the measured gap, mostly an edge of absorption, by 0.65 eV on average, and was usually too narrow."}}, "run_times": {"this_property": ["HSE06 single point with band energies (50 atoms, 18 k-points, bands at 3 k-points): 50 s on 16 vCPUs (AMD EPYC).", "r²SCAN+SOC single point with band energies (50 atoms, 24 k-points, with a search for the band edges over many further k-points): 36 s on 16 vCPUs (AMD EPYC).", "Together these used 23 vCPU-minutes.", "Of these, the runs added for a study of the band edges with spin–orbit coupling (methods run: r²SCAN+SOC) used 9.6 vCPU-minutes.", "A calculation may also rest on runs that weren't added for it."]}}